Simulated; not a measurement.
{"formula": "BaBr4", "space_group": "P-1", "property": "effective masses", "method": {"name": "r²SCAN+rVV10 without spin–orbit coupling or phonons, as the bare bands' conductivity masses, averaged over each edge's carriers at 300 K", "program": "The DFT code and BoltzTraP2 26.3.1", "known_error": "In our tests against HSE06 with spin–orbit coupling, r²SCAN's mean masses were 8% off for the electrons of 12 semiconductors and 13% off for the holes of nine, which were mostly too light."}, "notes": ["A carrier's mass is the harmonic mean over directions.", "The distance to the next band is the least at one k-point, among the states within 0.1 eV of the edge.", "Coordinates of k are in the reciprocal axes of the conventional cell.", "The remaining notes are on the crystal's structure and ground state.", "The gap of a halide in r²SCAN+rVV10 is typically 25 to 35% too narrow, by our tests."], "values": {"electron_mass_mₑ": 2.6, "electron_masses_by_direction_mₑ": {"at 9° from [1−1−1]": 0.95, "at 21° from c": 13, "at 21° from [110]": 23}, "electron_density_of_states_mass_mₑ": 6.9, "effective_density_of_conduction_states_at_300_K_per_cm3": 4.6e+20, "conduction_bottom_at": "near k = (−0.19, 0.08, 0.17)", "distance_to_the_next_conduction_band_eV": 0.01, "hole_mass_mₑ": 1.7, "hole_masses_by_direction_mₑ": {"at 4° from b": 0.83, "at 24° from [10−1]": 2.4, "at 23° from [101]": 8.8}, "hole_density_of_states_mass_mₑ": 2.4, "effective_density_of_valence_states_at_300_K_per_cm3": 9.6e+19, "valence_top_at": "zone-boundary point k = (0.5, −0.5, 0.5)", "distance_to_the_next_valence_band_eV": 0.2}, "structure": {"cell": {"a": 5.299, "b": 8.267, "c": 8.009, "alpha": 109.97, "beta": 90.38, "gamma": 94.83}, "sites": [["Ba", "2i", 0.2281, 0.3774, 0.1978], ["Br", "2i", 0.0801, 0.0106, 0.7737], ["Br", "2i", 0.2444, 0.3786, 0.6032], ["Br", "2i", 0.2857, 0.7075, 0.0563], ["Br", "2i", 0.3994, 0.8382, 0.6073]], "relaxed_in": "r²SCAN+rVV10", "starting_structure": "a calculated one from the Alexandria database"}, "ground_state": {"method": "r²SCAN+rVV10", "program": "dft", "energy_above_hull_meV_per_atom": 25, "magnetic_order": "none"}, "run_times": {"this_property": ["r²SCAN+rVV10 single point with band energies, 5 runs (10 atoms, 36 k-points): from 7 s (bands at 82 k-points) to 18 s (bands at 320 k-points) on 16 vCPUs (Intel Xeon), summing to 70 s.", "r²SCAN+rVV10 single point with band energies (10 atoms, 36 k-points, bands at 1 k-point): 11 s on 4 vCPUs (Intel Xeon).", "BoltzTraP2, band interpolation and Boltzmann transport (10 atoms, 7 bands, 587 irreducible k-points): 11 s on 4 vCPUs (Intel Xeon).", "Together these used 20 vCPU-minutes."]}}